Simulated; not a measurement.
{"formula": "Au", "space_group": "P6_3/mmc", "property": "relaxed structure and formation energy", "method": {"name": "r²SCAN", "program": "dft", "known_error": "On elements in our tests, it missed measured volumes by 1.5% on average. Its competing phases and elements may have used one too. Put on one zero, their energies agreed within 0.13 meV per atom in nine of ten, but about one magnetic run in fifty ended in another state."}, "notes": ["A learned potential took the relaxation's first steps, and DFT finished it. No distortion of lower symmetry was looked for, except any that an order of spins or orbitals brings, so the crystal may be unstable against one.", "The values with spin–orbit coupling rest on a further run, with no atom moved. All the others leave it out.", "The hull is built from a list of measured and predicted phases of these elements, in the same method. Most of those were relaxed by a learned potential and then loosely by DFT, which in a few left the potential's cell as it was.", "In our tests the cohesive energies of 22 transition metals missed by 0.4 eV per atom on average, and a compound carries its elements' errors in proportion.", "The states at the Fermi level are averaged over about 0.1 eV.", "A label such as Au1 counts that element's sites, in the structure's order.", "The formation energy is relative to fcc Au."], "caution": "Some of these results are doubtful; see the notes after them.", "values": {"formation_energy_eV_per_atom": 0.0, "energy_above_hull_meV_per_atom": 0, "cohesive_energy_eV_per_atom": 3.42, "band_gap_eV": 0.0, "states_at_fermi_level_per_eV_per_atom": 0.27, "unenhanced_sommerfeld_coefficient_mJ_per_K2_per_mol_of_atoms": 0.64, "density_g_per_cm3": 18.63, "volume_Å3_per_atom": 17.55, "magnetic_order": "none", "band_gap_with_spin_orbit_eV": 0.0, "states_at_fermi_level_with_spin_orbit_per_eV_per_atom": 0.29, "dimensions_of_bonding": 3, "is_polar": false, "nearest_neighbours_Å": {"Au–Au": 2.89}, "neighbours": {"Au1": "12 Au (6 at 2.89 and 6 at 2.94 Å) [cuboctahedron]", "Au2": "12 Au (6 at 2.89 and 6 at 2.94 Å) [anticuboctahedron]"}}, "measured": ["Measured on Au (Fm-3m): Sommerfeld coefficient 0.73 mJ/(K²·mol of atoms) (ac calorimetry).", "Measured on Au (Fm-3m): Sommerfeld coefficient 0.729 mJ/(K²·mol of atoms) (critically evaluated literature value).", "Measured on Au (fcc, Fm-3m): Sommerfeld coefficient 0.75 mJ/(K²·mol of atoms).", "Measured on Au (Fm-3m): band gap 0 eV (a metal, no gap).", "Measured on Au (Fm-3m): cohesive energy 3.82 eV per atom (heat of atomization).", "Measured on Au (fcc, Fm-3m): cohesive energy 3.81 eV per atom.", "Measured on Au (fcc, Fm-3m): density 19.32 g/cm³ (273 K).", "Measured on Au (Fm-3m): density 19.3 g/cm³ (pure).", "Measured on Au (Fm-3m): volume 16.96 Å³/atom (diffraction)."], "structure": {"cell": {"a": 2.894, "c": 9.681}, "sites": [["Au", "2a", 0, 0, 0], ["Au", "2c", "1/3", "2/3", 0.25]], "relaxed_in": "r²SCAN", "before_relaxation": {"source": "a calculated one from the Open Quantum Materials Database", "space_group": "P6_3/mmc", "cell": {"a": 2.927, "c": 9.568}, "sites": [["Au", "2a", 0, 0, 0], ["Au", "2c", "1/3", "2/3", 0.25]]}}, "notes_on_the_results": {"notes": ["Another structure of this formula, one from the Materials Project in space group Fm-3m, lies 2 meV per atom below the crystal, which counts as a tie, and has nearly the same volume.", "No lower state came from starting with parallel spins."]}, "run_times": {"relaxation_and_ground_state": ["The learned potential PET-MAD, first guess at the structure, which DFT may not use (4 atoms): 11 s on 4 vCPUs (AMD EPYC).", "r²SCAN single point, 3 runs (4 atoms): from 5 s (576 k-points, light settings) to 7 s (576 k-points, spin-polarised, light settings) on 4 vCPUs (AMD EPYC), summing to 18 s.", "r²SCAN relaxation (4 atoms, 676 k-points, 5 steps): 8 s on 4 vCPUs (AMD EPYC).", "r²SCAN relaxation (4 atoms, 3,703 k-points, 5 steps): 9 s on 16 vCPUs (AMD EPYC).", "r²SCAN single point with band energies (4 atoms, 784 k-points, bands at 248 k-points): 11 s on 4 vCPUs (AMD EPYC).", "r²SCAN single point with density of states (4 atoms, 2,400 k-points): 13 s on 4 vCPUs (AMD EPYC).", "r²SCAN+SOC single point with density of states (4 atoms, 2,400 k-points): 16 s on 16 vCPUs (AMD EPYC).", "Together these used 11 vCPU-minutes."]}}